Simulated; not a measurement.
{"formula": "YbCmO4", "space_group": "R-3m", "property": "band gap", "method": {"name": "HSE06, without phonons or spin–orbit coupling", "program": "dft"}, "notes": ["HSE06 exaggerates a metal's splitting of the spins, and can make a half-metal of one that really has no such gap, or no moments.", "The calculation keeps the crystal's symmetry, so it could miss a gap that needs orbitals or charges to order, or atoms to pair.", "The remaining notes are on the crystal's structure and ground state.", "Nearly all the compounds of Cm from which the hull is built are copies of like elements' compounds, so a missing competing phase is likelier than usual.", "r²SCAN binds trivalent Yb too weakly, by about 0.6 eV for each Yb atom beyond its usual error, and divalent YbCl₂ by 0.4, in our tests against measurement. It also puts Yb's filled 4f levels too high, which narrows the gap of a compound of divalent Yb or closes it.", "r²SCAN can give a metal moments that are too large, or that the real one lacks, and can choose the wrong order."], "caution": "Some of these results are doubtful; see the notes after them.", "values": {"band_gap_eV": 0.0, "gap_of_one_spin_eV": 5.45}, "structure": {"cell": {"a": 3.805, "c": 17.958}, "sites": [["Yb", "3a", 0, 0, 0], ["Cm", "3b", 0, 0, 0.5], ["O", "6c", 0, 0, 0.1269], ["O", "6c", 0, 0, 0.3767]], "relaxed_in": "r²SCAN", "starting_structure": "a guess, made by putting other elements into another crystal's structure, with its cell estimated from like compounds, by learned potentials and a fit to DFT's volumes"}, "ground_state": {"method": "r²SCAN", "program": "dft", "energy_above_hull_meV_per_atom": 64, "band_gap_eV": 0.0, "band_gap_with_spin_orbit_eV": 0.0, "magnetic_order": "ferrimagnetic"}, "notes_on_the_results": {"notes": ["It is a half-metal in HSE06: the minority spin has a gap of 5.45 eV, with the Fermi level about 1.3 eV above the gap's lower edge.", "In r²SCAN it is a half-metal too.", "The remaining notes are on the crystal's structure and ground state.", "Two compounds that might be among its lowest competing phases, YbCmO₃ (structure by analogy, space group C2, with 40 atoms in its primitive cell) and Yb₆Cm₃O₁₇ (structure by analogy, space group C2, with 26 atoms in its primitive cell), went uncalculated, so the energy above the hull may be too low.", "With an open 4f shell on Yb, the crystal may really have a gap: in our tests r²SCAN left none in NaYbS₂, to which HSE06 gave 2.2 eV."], "on_the_method": {"known_error": "In our tests HSE06 and r²SCAN disagreed on which magnets are half-metals, as on Co₂MnSi and Co₂FeSi, and we have no test of one spin's gap against measurement."}}, "run_times": {"this_property": ["HSE06 single point with band energies, 2 runs (6 atoms, 196 k-points, bands at 12 k-points, spin-polarised): 3.5 to 5.9 min each on 16 vCPUs.", "PBEsol+U single point, 3 runs (6 atoms, 32 k-points, spin-polarised): 6 to 8 s each on 4 vCPUs (Intel Xeon), summing to 22 s.", "PBEsol+U search for the lowest filling of the orbitals (6 atoms, 32 k-points, spin-polarised, light settings): 4 s on 4 vCPUs (Intel Xeon).", "Together these used 2.5 vCPU-hours."]}}